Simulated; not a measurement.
{"formula": "C20H20Cl4CuN14", "space_group": "P-1", "property": "magnetic ground state among collinear orders", "method": {"name": "r²SCAN+rVV10", "program": "dft", "known_error": "On insulators without a U in our tests, it told rightly whether a magnet has a net moment or is an antiferromagnet in 124 of 135, missed measured ordered moments by 0.4 μB on average, and gave an order to 9 of 22 that really have none. Its competing phases and elements may have used any of our builds. Put on one zero, their energies agreed within 0.13 meV per atom in nine of ten, but about one magnetic run in fifty ended in another state."}, "notes": ["The moments are spins alone, and a site's is that within a sphere whose radius is about 0.4 of its atom's shortest bond.", "A label such as N4 counts that element's sites, in the structure's order.", "Without a U, the gap in r²SCAN+rVV10 of a compound with moments on an open d shell can be several times too narrow."], "caution": "Some of these results are doubtful; see the notes after them.", "structure": {"cell": {"a": 8.109, "b": 8.634, "c": 10.197, "alpha": 83.22, "beta": 67.47, "gamma": 80.01}, "sites": [["Cu", "1a", 0, 0, 0], ["C", "2i", 0.0109, 0.9749, 0.6816], ["C", "2i", 0.099, 0.3068, 0.8958], ["C", "2i", 0.1875, 0.4369, 0.8704], ["C", "2i", 0.2366, 0.517, 0.3159], ["C", "2i", 0.249, 0.1802, 0.0398], ["C", "2i", 0.284, 0.0375, 0.1304], ["C", "2i", 0.2615, 0.3904, 0.4145], ["C", "2i", 0.2948, 0.8516, 0.4921], ["C", "2i", 0.3119, 0.4368, 0.9333], ["C", "2i", 0.3429, 0.3068, 0.0186], ["N", "2i", 0.0225, 0.8213, 0.6608], ["N", "2i", 0.127, 0.9593, 0.2078], ["N", "2i", 0.1243, 0.0726, 0.5923], ["N", "2i", 0.1294, 0.181, 0.9782], ["N", "2i", 0.1715, 0.758, 0.5634], ["N", "2i", 0.2195, 0.6201, 0.2372], ["N", "2i", 0.2705, 0.0083, 0.495], ["H", "2i", -0.0026, 0.3038, 0.852], ["H", "2i", 0.151, 0.8388, 0.2149], ["H", "2i", 0.1561, 0.5375, 0.8054], ["H", "2i", 0.143, 0.3295, 0.4601], ["H", "2i", 0.2828, 0.4396, 0.4996], ["H", "2i", 0.3423, 0.071, 0.2019], ["H", "2i", 0.3793, 0.5389, 0.9183], ["H", "2i", 0.382, 0.9494, 0.0615], ["H", "2i", 0.3782, 0.3047, 0.3613], ["H", "2i", 0.4385, 0.3009, 0.0703], ["Cl", "2i", 0.2675, 0.8583, 0.857], ["Cl", "2i", 0.494, 0.7681, 0.3715]], "relaxed_in": "r²SCAN+rVV10", "starting_structure": "a measured one from the Crystallography Open Database"}, "values": {"magnetic_order": "ferromagnetic", "kind_of_order_is_decided_in_this_method": false, "net_moment_μB_per_formula_unit": 1.0, "magnetisation_T": 0.018, "site_moments_μB": {"Cu": 0.59, "N4": 0.05, "Cl1": 0.09}, "list_of_orders": [{"order": "spins opposed in all of the Cu–Cu pairs at 8.11 Å, none at 8.63 Å and none at 10.20 Å", "energy_meV_per_magnetic_atom": -0.3}, {"order": "spins opposed in all of the Cu–Cu pairs at 8.11 Å, none at 8.63 Å and all at 10.20 Å", "energy_meV_per_magnetic_atom": -0.3}, {"order": "spins opposed in all of the Cu–Cu pairs at 8.11 Å, all at 8.63 Å and all at 10.20 Å", "energy_meV_per_magnetic_atom": -0.2}, {"order": "spins opposed in all of the Cu–Cu pairs at 8.11 Å, all at 8.63 Å and none at 10.20 Å", "energy_meV_per_magnetic_atom": -0.2}, {"order": "parallel spins", "energy_meV_per_magnetic_atom": 0}]}, "ground_state": {"method": "r²SCAN+rVV10", "program": "dft", "energy_above_hull_meV_per_atom": 352}, "notes_on_the_results": {"notes": ["By their coarse meshes of k-points, the list's energies can be several meV off.", "The magnetic order is undecided, since the lowest states are too close to rank with confidence. One of them has opposed spins and no net moment, and the values are for another. The spins lie 8.1 Å or more apart and hardly couple, so they would be paramagnetic at all but the lowest temperatures.", "No state is clearly lower than this one, of those found from nine collinear starts. The list's distances and energies, per Cu, are from rougher runs with fewer k-points, on the structure relaxed from parallel spins. With the full k-points, and relaxed only where that promised a gain, the best other state lies 0.2 meV per Cu lower. That is so slight that parallel spins are shown by convention. The list leaves out further states, from 0.0 up."]}}